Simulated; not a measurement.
{"formula": "Zr3Ni4Bi2Sb2", "space_group": "I-42m", "property": "orbital make-up of the electronic states", "method": {"name": "r²SCAN, with Löwdin's projections of the states", "program": "our DFT code", "known_error": "In our tests on 61 crystals, our DFT code and VASP agreed within 0.05 eV on a centre and 1 point on a share nine times in ten, but another choice of orbitals often changes a share by 10 to 60% of itself, and typically moves a centre by 0.1 eV, or by 0.3 for an early metal's d and 0.7 for a metal's p."}, "notes": ["Our DFT code projects the states on free atoms' orbitals, made orthogonal by Löwdin's method, and our own script averages over energy, so counts and shares are approximate.", "A shell's centre is the mean energy of the middle 80% of its filled states, over all its element's atoms, and its marks are the means around their 10% and 90% points. Its count includes its share of the bonds, so a formally empty shell has one too.", "Energies are from the valence-band top, and states are counted down to −12 eV, or −17 for Zr 4d, Bi 6s, Bi 6p, Sb 5s and Sb 5p. A shell may have gaps between its marks, so its centre is a mean and needn't be a level. Weight in a distant band can pull a mark far out, and the centre too.", "The shares of the highest filled and the lowest empty state are means over any states that are degenerate with them. Those within 0.3 eV can differ, since a flatter band nearby can outweigh that state.", "The rest of the states lies in shells that aren't named, such as most elements' outer s, or in no orbital, as between the atoms. Most metals' empty p shells aren't projected on, so their neighbours' counts and shares take in part of that weight.", "These states are calculated without spin–orbit coupling, which would split Bi 6p and Sb 5p."], "caution": "The crystal's structure or ground state is in some doubt; see the notes after the results.", "structure": {"cell": {"a": 6.155, "c": 12.026}, "sites": [["Zr", "2a", 0, 0, 0], ["Zr", "4d", 0, 0.5, 0.25], ["Ni", "8i", 0.2365, 0.2365, 0.1256], ["Bi", "4e", 0, 0, 0.2686], ["Sb", "4c", 0, 0.5, 0]], "relaxed_in": "r²SCAN", "starting_structure": "a calculated one from the Open Quantum Materials Database"}, "values": {"filled_shells": {"Zr 4d": {"electrons_per_atom": 3.2, "centre_eV": -2.19, "lower_mark_eV": -5.6, "upper_mark_eV": -0.4}, "Ni 3d": {"electrons_per_atom": 8.9, "centre_eV": -1.83, "lower_mark_eV": -3.1, "upper_mark_eV": -0.8}, "Bi 6s": {"electrons_per_atom": 1.6, "centre_eV": -11.35, "lower_mark_eV": -11.8, "upper_mark_eV": -8.3}, "Bi 6p": {"electrons_per_atom": 3.6, "centre_eV": -3.11, "lower_mark_eV": -4.9, "upper_mark_eV": -0.7}, "Sb 5s": {"electrons_per_atom": 1.6, "centre_eV": -9.59, "lower_mark_eV": -9.9, "upper_mark_eV": -6.9}, "Sb 5p": {"electrons_per_atom": 3.8, "centre_eV": -2.83, "lower_mark_eV": -4.8, "upper_mark_eV": -0.7}}, "shares_within_0.3_eV_of_the_valence_band_top_percent": {"Zr 4d": 40, "Ni 3d": 29, "Sb 5p": 14, "Bi 6p": 10, "the rest": 6}, "shares_within_0.3_eV_of_the_conduction_band_bottom_percent": {"Zr 4d": 41, "Ni 3d": 36, "Bi 6p": 10, "Sb 5p": 7, "Sb 5s": 1, "the rest": 5}, "shares_of_the_highest_filled_state_percent": {"Zr 4d": 60, "Ni 3d": 26, "Sb 5p": 9, "the rest": 5}, "shares_of_the_lowest_empty_state_percent": {"Ni 3d": 42, "Zr 4d": 38, "Bi 6p": 12, "Sb 5p": 4, "the rest": 4}}, "ground_state": {"method": "r²SCAN", "program": "our DFT code", "energy_above_hull_meV_per_atom": 20, "magnetic_order": "none"}, "notes_on_the_results": {"notes": ["The remaining notes are on the crystal's structure and ground state.", "The crystal lies 20 meV per atom above another structure of this formula, one from OQMD in space group I-42m too but with its atoms arranged differently.", "Without spin–orbit coupling, a narrow gap in r²SCAN of a compound of Sb, Te, Hg or Tl can be too wide as well as too narrow."]}, "run_times": {"this_property": ["Our DFT code, r²SCAN single point with density of states (11 atoms, 6×6×6 k-mesh, 10×10×10 k-mesh for the density of states): 34 s on 16 vCPUs (AMD EPYC)."]}}